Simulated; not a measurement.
{"title": "The residual resistivity of Al3V (D022) with Al on sites of V, 6.2 for each 100 of all its sites, which is 25% of its V sites", "composition, at.%": {"Al": 81.2, "V": 18.8}, "the perfect crystal": "Al3V (D022), I4/mmm (139)", "series": ["The residual resistivity of Al3V (D022) with Al on sites of V", "The residual resistivity of Al3V (D022) with defects, about 6 for each 100 of all the crystal's sites", "The residual resistivity of aluminides with Al on sites of the other element, about 6 for each 100 of all the crystal's sites"], "method": "The Kubo–Greenwood formula, summed by our own script on the levels and velocities of plane-wave PAW DFT in VASP 6.6.1, in r²SCAN, PBEsol and LDA, all on structures that PBEsol relaxed at 400 eV on 2×2×2 k-points. Each method has one self-consistent run on each cell, on 8 other inequivalent k-points, at 400 eV, with a Gaussian smearing of 0.1 eV and the PBE PAW datasets Al and V_pv. These cells have no spin, since PBEsol, begun with parallel moments, had kept none over 0.15 μB by the end of its relaxation, though its iterations can lose weak ones. A periodic cell conducts perfectly by itself, so each one's conductivity, as a mean over directions, was summed with an added scattering rate η of 0.1 to 0.5 eV (a Lorentzian's half width), and fitted to 1/(ρ + aη) + cη. The result is the cells' mean ρ, and the extrapolation is our own. The atoms are at rest, so it leaves out phonons, as well as grain boundaries, surfaces, spin–orbit coupling and localisation beyond the cell.", "structures found by": "Three supercells of different shapes each had 144 Al and 48 V sites. In each, 12 random V atoms were replaced by Al. Each cell was shaken and relaxed on the learned potential PET-MAD, and PBEsol then relaxed its atoms and its cell. The disorder is frozen in, and wasn't annealed. We didn't calculate whether the crystal would hold so much, or would hold it in this form, so a real film may instead have other defects, clusters or a second phase.", "our tests": "We compared about 680 of our results with about 3 defects for each 100 sites, in PBEsol, with the dilute limit by another method and program, which they needn't match exactly. In hosts with ample carriers, about 530 defects with no spin gave a median of 0.99 times that limit, with four fifths between 0.78 and 1.22 times, and all between 0.3 and 2.5. Another 70 weak scatterers, whose limit is under 5 µΩ·cm, gave 0.8 to 2.3 times, and 34 that were run with spin 0.2 to 1.9. In semimetals and other hosts with few carriers, 46 gave 0.1 to 3.3 times. That leaves out the cases that we call unresolved and ten whose guests lay in another place, and no larger amount was compared. The functionals share these errors, so their spread is no bound on them.", "lab check": "This method narrowly passed its lab check on crystals. r²SCAN (or PBEsol, for three with moments) was off by a factor of 1.32 on average, where our limit for passing is 1.35, against the measured residual resistivities of 21 crystals with 2 to 26% of vacancies or solutes. It gave 0.6 to 1.3 times the measured value, but 3.5 times for one nitride whose perfect crystal is unstable. It put in the right order all ten pairs that differ only in amount, and whose measured values differ by over 20%. None had interstitials or exchanged atoms, and none was of NiAl, TiN, Ru, Mo, Rh or Ir.", "doubts": ["Some of these results are doubtful; see the notes after them."], "results": {"r²SCAN": {"the residual resistivity, in µΩ·cm": 243, "the same from each cell alone, µΩ·cm": [249, 269, 212], "the same from η of 0.2 to 0.6 eV, µΩ·cm": 242, "the same for the perfect crystal, which should give zero, µΩ·cm": 113.8, "states at the Fermi level, per eV and atom": 0.32, "the perfect crystal's states there": 0.18}, "PBEsol": {"the residual resistivity, in µΩ·cm": 235, "the same from each cell alone, µΩ·cm": [245, 252, 208], "the same from η of 0.2 to 0.6 eV, µΩ·cm": 233, "the same for the perfect crystal, which should give zero, µΩ·cm": 158.6, "states at the Fermi level, per eV and atom": 0.37, "the perfect crystal's states there": 0.21}, "LDA": {"the residual resistivity, in µΩ·cm": 237, "the same from each cell alone, µΩ·cm": [247, 254, 209], "the same from η of 0.2 to 0.6 eV, µΩ·cm": 235, "the same for the perfect crystal, which should give zero, µΩ·cm": 146.9, "states at the Fermi level, per eV and atom": 0.37, "the perfect crystal's states there": 0.21}}, "the methods' range, as % of their mean": 3, "the resistivity over the number of defects for each 100 of all the sites, µΩ·cm": {"r²SCAN": 39, "PBEsol": 38, "LDA": 38}, "each element's rough share of the states at the Fermi level within the atoms' spheres, in r²SCAN, %": {"Al": 18, "V": 82}, "the relaxed cells, in PBEsol": {"density, g/cm³": 3.52, "the perfect crystal's density, g/cm³": 3.8, "swelling over the perfect crystal with as many sites, % by volume (unsure by 0.5 points or more)": 3.1, "the largest principal strain of any cell against the perfect crystal, at equal volumes, % (unsure by up to 2 points)": 2.1, "rms move of the atoms from their sites, Å": 0.08, "shortest and typical distance from an atom of the first element to the nearest of the second, Å": {"V–V": [3.66, 3.74], "V–Al": [2.61, 2.66], "Al–Al": [2.63, 2.67]}}, "the first cell": {"vectors, Å": [[7.645, -7.645, 8.164], [-11.448, -3.834, 8.135], [-3.834, -11.446, -8.134]], "atoms, Å": [["Al", -11.41, -15.27, 4.11], ["Al", -9.51, -15.27, 2.07], ["Al", -11.41, -13.39, 2.07], ["Al", 1.91, -13.39, 0.1], ["Al", -7.6, -17.24, 6.18], ["Al", -9.56, -15.29, 6.16], ["Al", -7.61, -15.29, 4.14], ["Al", -5.74, -15.29, 2.06], ["Al", -7.63, -13.4, 2.06], ["Al", -5.77, -13.38, 0.0], ["Al", -3.93, -13.35, -2.04], ["Al", -5.8, -11.47, -2.04], ["Al", -3.81, -7.74, -4.0], ["Al", -13.34, -11.55, 2.09], ["Al", 3.83, -13.42, 2.08], ["Al", -5.66, -17.25, 8.25], ["Al", -3.81, -17.23, 6.15], ["Al", -5.67, -15.31, 6.18], ["Al", -3.85, -15.32, 4.1], ["Al", -2.01, -15.3, 2.04], ["Al", -3.87, -13.4, 2.05], ["Al", -1.96, -13.37, -0.02], ["Al", 0.04, -13.33, -1.96], ["Al", -1.91, -11.43, -2.01], ["Al", -1.93, -13.39, -4.05], ["Al", -9.53, -9.61, 0.02], ["Al", -0.05, -17.23, 6.12], ["Al", -1.93, -15.34, 6.14], ["Al", -0.08, -15.34, 4.06], ["Al", 1.94, -15.36, 2.09], ["Al", -0.05, -13.38, 2.08], ["Al", 0.0, -15.33, 0.03], ["Al", -11.38, -11.52, 4.11], ["Al", -9.5, -11.51, 2.06], ["Al", -11.37, -9.62, 2.08], ["Al", 1.88, -9.52, 0.06], ["Al", -7.61, -13.35, 6.17], ["Al", -9.51, -11.48, 6.15], ["Al", -7.61, -11.51, 4.1], ["Al", -5.75, -11.51, 2.05], ["Al", -7.63, -9.62, 2.05], ["Al", -5.79, -9.62, 0.0], ["Al", -3.85, -9.63, -2.0], ["Al", 1.82, -15.37, 6.12], ["Al", 3.8, -11.4, 4.12], ["Al", -5.68, -15.32, 10.21], ["Al", -7.65, -13.34, 10.22], ["Al", -7.63, -15.29, 8.21], ["Al", -5.71, -13.37, 8.25], ["Al", -3.82, -13.45, 6.16], ["Al", -5.76, -11.47, 6.17], ["Al", -3.88, -11.53, 4.12], ["Al", -1.97, -11.54, 2.04], ["Al", -3.89, -9.61, 2.02], ["Al", -1.92, -9.59, 0.05], ["Al", 0.02, -9.56, -1.98], ["Al", -1.85, -7.7, -2.02], ["Al", -11.35, -7.75, 4.07], ["Al", -9.49, -7.74, 2.04], ["Al", -3.76, -13.4, 10.2], ["Al", -1.9, -13.42, 8.19], ["Al", -0.08, -13.43, 6.09], ["Al", -1.91, -11.5, 6.12], ["Al", -0.02, -11.5, 4.08], ["Al", 1.87, -11.44, 2.08], ["Al", 0.02, -9.55, 2.05], ["Al", 1.78, -13.38, 8.08], ["Al", 3.81, -13.39, 6.11], ["Al", 1.83, -11.43, 6.12], ["Al", 1.93, -13.42, 4.11], ["Al", -9.52, -9.55, 8.18], ["Al", -7.62, -9.57, 6.13], ["Al", -9.49, -7.69, 6.13], ["Al", -7.59, -7.68, 4.08], ["Al", -5.81, -7.67, 2.01], ["Al", -7.62, -5.73, 2.02], ["Al", 3.86, -7.64, 4.09], ["Al", -5.73, -11.4, 10.21], ["Al", -7.57, -9.5, 10.2], ["Al", -5.76, -9.47, 8.16], ["Al", -3.87, -9.51, 6.1], ["Al", -5.73, -7.62, 6.1], ["Al", -3.88, -7.61, 4.02], ["Al", -1.89, -7.61, 2.01], ["Al", -3.87, -5.71, 1.99], ["Al", -3.88, -7.63, -0.02], ["Al", -1.83, -5.72, -0.07], ["Al", -11.35, -9.59, 6.11], ["Al", -1.83, -3.81, -2.03], ["Al", -1.9, -5.74, -4.05], ["Al", 5.75, -9.49, 8.1], ["Al", -11.38, -5.71, 6.12], ["Al", 5.79, -7.58, 6.1], ["Al", -5.58, -13.4, 12.24], ["Al", -3.77, -11.34, 12.17], ["Al", -1.85, -11.39, 10.16], ["Al", -3.8, -9.45, 10.16], ["Al", -3.82, -11.42, 8.17], ["Al", -1.9, -9.48, 8.1], ["Al", 0.0, -9.52, 6.09], ["Al", -1.96, -7.57, 6.07], ["Al", -1.93, -9.55, 4.05], ["Al", -0.01, -7.6, 4.04], ["Al", 1.9, -7.64, 2.07], ["Al", -0.05, -5.7, 2.0], ["Al", 0.04, -11.42, 12.21], ["Al", 1.83, -11.42, 10.14], ["Al", -0.01, -9.5, 10.15], ["Al", 1.86, -9.49, 8.11], ["Al", 3.8, -9.5, 6.13], ["Al", 1.88, -7.64, 6.07], ["Al", -9.49, -5.7, 8.14], ["Al", -7.58, -5.71, 6.09], ["Al", -1.86, -11.39, 14.26], ["Al", -1.91, -13.37, 12.23], ["Al", -11.36, -19.06, 4.14], ["Al", -5.69, -7.6, 10.19], ["Al", -11.38, -17.16, 2.06], ["Al", -5.7, -5.71, 8.14], ["Al", -3.85, -5.7, 6.07], ["Al", -5.71, -3.8, 6.08], ["Al", -3.85, -3.78, 4.0], ["Al", -1.89, -3.78, 1.98], ["Al", 3.81, -9.48, 10.13], ["Al", 3.79, -11.48, 8.12], ["Al", 1.99, -17.23, 0.02], ["Al", -7.58, -20.98, 6.13], ["Al", -9.46, -19.1, 6.17], ["Al", -7.6, -19.07, 4.1], ["Al", -1.9, -7.61, 10.16], ["Al", -7.63, -17.17, 2.05], ["Al", -5.77, -17.15, -0.01], ["Al", -0.09, -5.7, 6.07], ["Al", -5.81, -15.26, -2.06], ["Al", -0.12, -3.79, 4.05], ["Al", 1.91, -3.77, 2.02], ["Al", -0.05, -1.87, 1.99], ["Al", -13.32, -13.37, 0.02], ["Al", -11.43, -13.35, -2.04], ["Al", -5.69, -19.11, 6.16], ["Al", -3.82, -19.09, 4.08], ["Al", -1.96, -19.07, 2.01], ["Al", -3.86, -17.19, 2.02], ["Al", -1.99, -17.2, -0.05], ["Al", 3.87, -5.75, 6.11], ["Al", -1.96, -15.25, -2.02], ["Al", 1.89, -5.63, 4.06], ["Al", -0.05, -19.1, 4.07], ["Al", 1.9, -19.07, 2.04], ["Al", -0.04, -17.25, 2.03], ["Al", -9.54, -13.39, 0.01], ["Al", -7.67, -13.36, -2.05], ["Al", -9.56, -11.48, -2.04], ["Al", -3.88, -11.44, -4.07], ["Al", -13.34, -15.25, 2.06], ["Al", -3.8, -9.57, -6.08], ["V", -11.43, -15.28, 0.01], ["V", -9.49, -17.17, 4.16], ["V", -7.65, -15.27, 0.01], ["V", -5.81, -13.33, -4.12], ["V", -7.58, -19.14, 8.22], ["V", -5.74, -17.19, 4.13], ["V", -3.88, -15.27, -0.04], ["V", -1.95, -17.22, 4.05], ["V", -11.42, -11.49, 0.03], ["V", -9.48, -13.41, 4.13], ["V", -7.67, -11.51, 0.01], ["V", 1.84, -17.24, 4.09], ["V", -5.74, -13.42, 4.16], ["V", -3.86, -11.51, 0.01], ["V", -1.89, -9.59, -4.01], ["V", -3.76, -15.34, 8.23], ["V", -2.0, -13.43, 4.09], ["V", -0.03, -11.47, 0.06], ["V", -9.43, -9.63, 4.1], ["V", -7.69, -7.71, 0.0], ["V", -7.65, -11.43, 8.21], ["V", -5.73, -9.59, 4.09], ["V", 0.02, -7.65, 0.03], ["V", -0.06, -11.43, 8.12], ["V", 1.89, -9.55, 4.09], ["V", -7.64, -7.58, 8.17], ["V", -5.7, -5.69, 4.0], ["V", -5.65, -9.48, 12.22], ["V", -3.8, -7.59, 8.11], ["V", -2.02, -5.69, 3.98], ["V", 0.08, -3.76, -0.01], ["V", -1.87, -9.5, 12.2], ["V", -0.06, -7.59, 8.08], ["V", 3.81, -7.59, 8.1], ["V", 1.93, -9.54, 12.18], ["V", -11.36, -3.84, 8.11]]}, "notes_on_the_results": {"doubts": ["The perfect crystal should give zero, but gives 110 µΩ·cm in r²SCAN, 160 µΩ·cm in PBEsol and 150 µΩ·cm in LDA, as the fit can take low transitions between a crystal's own bands for scattering. But these cells' spectrum in PBEsol is flat on average up to 0.3 eV, and each method's value is within 10% of what its lowest 0.05 eV gives with no fit, so the fit probably doesn't err so here.", "The perfect crystal has few or slow carriers, which so few k-points sample poorly, so with few or weak defects the value may be off severalfold."]}, "run_times": ["relaxations with the learned potential PET-MAD, and not DFT, 4 runs (192 atoms): 24 to 35 s each on 4 vCPUs (AMD EPYC, Intel Xeon).", "PBEsol test for moments, in VASP, 4 runs (192 atoms): 645 to 1,307 s each on 32 vCPUs (AMD EPYC, Intel Xeon).", "PBEsol relaxation, in VASP, 4 runs (192 atoms): 453 to 1,614 s each on 32 vCPUs (AMD EPYC).", "r²SCAN single point with optical matrix elements, in VASP, 6 runs (192 atoms): 1,577 to 2,730 s each on 32 vCPUs (AMD EPYC).", "PBEsol single point with optical matrix elements, in VASP, 6 runs (192 atoms): 1,088 to 2,269 s each on 32 vCPUs (AMD EPYC, Intel Xeon).", "LDA single point with optical matrix elements, in VASP, 6 runs (192 atoms): 898 to 1,709 s each on 32 vCPUs (AMD EPYC)."]}